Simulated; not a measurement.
{"formula": "CrTiAsO6", "space_group": "P-31c", "property": "magnetic ordering temperature, exchange couplings and magnons", "method": {"name": "r²SCAN+U (U = 1 eV on Cr and 1.4 eV on Ti) fit to collinear orders' energies, with a classical Monte Carlo", "program": "The DFT code and UppASD 6.0.2", "known_error": "On oxides and fluorides with a U it was mostly too low, and came within a quarter of the measured ordering temperature for 7 of 9 in our first test but only 1 of 11 in a second, where it gave 0.1 to 2 times the measured one, and it was far too high for a ferromagnetic iodide."}, "notes": ["These values belong to the calculated collinear order, which may well not be the real one, and another order would have others.", "The couplings are from the energies of collinear orders, with the relaxed crystal held. 11 runs were made, in cells of up to 36 atoms. The k-meshes have 24 to 75 points.", "The model leaves out anisotropy, which can hold a collinear order against a small gain.", "The Curie–Weiss temperature is much rougher than an ordering temperature, and can have the wrong sign where couplings compete.", "A coupling's neighbours are the number of such pairs that an atom of its first site has, on average.", "With the same couplings, quantum spins S would have mean-field and Curie–Weiss temperatures (S + 1)/S times as large as these classical ones.", "With a U the couplings and magnons may still be too strong. Classical spins order too low, which can hide that in the temperature.", "The remaining notes are on the crystal's structure and ground state.", "In our tests on oxides, the gap in r²SCAN with a U missed measured ones by 0.5 eV on average, and was about as often too wide as too narrow.", "r²SCAN+U can choose the wrong magnetic order, or give one to a crystal that really has none."], "caution": "Some of these results are doubtful; see the notes after them.", "values": {"neel_temperature_K": null, "mean_field_temperature_K": null, "curie_weiss_temperature_K": -23, "model_keeps_the_order": false, "magnon_bandwidth_meV": null, "mean_spins_with_what_they_induce_μB": {"Cr": 3.0}, "chief_couplings": [{"pair": "Cr–Cr", "distance_Å": 4.28, "neighbours": 2, "spins": "opposed", "J_meV": -2.13}, {"pair": "Cr–Cr", "distance_Å": 4.88, "neighbours": 6, "spins": "67% opposed", "J_meV": -0.39}, {"pair": "Cr–Cr", "distance_Å": 6.49, "neighbours": 6, "spins": "33% opposed", "J_meV": 0.13}]}, "structure": {"cell": {"a": 4.88, "c": 8.569}, "sites": [["Cr", "2b", 0, 0, 0], ["Ti", "2c", "1/3", "2/3", 0.25], ["As", "2d", "2/3", "1/3", 0.25], ["O", "12i", 0.0183, 0.3558, 0.6316]], "relaxed_in": "r²SCAN+U (U = 1 eV on Cr and 1.4 eV on Ti)", "starting_structure": "a calculated one from the Alexandria database"}, "ground_state": {"method": "r²SCAN+U", "program": "dft", "energy_above_hull_meV_per_atom": 84, "magnetic_order": "antiferromagnetic"}, "notes_on_the_results": {"notes": ["They are fitted to E = −Σ J e·e over pairs of unit vectors, so a positive J favours parallel spins. There are 4 couplings, out to 8.6 Å, which take in those of longer bonds. Of the couplings, 1 is too small to tell from none, and taken as none. The fit has no separate term for 2 bonds within that reach, the shortest at 6.49 Å, so their couplings are either missing or taken in by others. The fit misses the energies by 0.00 meV per spin, where those energies span 5.6 meV per spin.", "All of one atom's couplings add up to: Cr +5.29 meV. In such a sum each counts as positive where it favours this order. In the model, parallel spins lie 5.6 meV per spin above this order, with the structure held.", "Cooled in UppASD, the model ends in a spiral or canted state, 0.28 meV per spin below this order. That gain is 9.7% of the cooled state's energy. In that state the Cr–Cr pairs at 4.88 Å that are parallel in this order have a mean cosine of −0.50, and the Cr–Cr pairs at 4.88 Å that are opposed in this order have a mean cosine of −0.50.", "In a classical Monte Carlo (UppASD) the cooled state orders at 12 K, against 23 K in mean field. Since that state isn't the collinear order that was calculated, neither of its temperatures is given as a value."]}, "run_times": {"this_property": ["r²SCAN+U single point, 9 runs (36 atoms, spin-polarised): from 10 s (24 k-points) to 18 s (48 k-points) on 16 vCPUs (AMD EPYC), summing to 2.0 min.", "r²SCAN+U single point, 2 runs (18 atoms, 75 k-points, spin-polarised): 14 to 15 s each on 4 vCPUs (AMD EPYC).", "UppASD, classical Heisenberg Monte Carlo temperature scan with the model's ground state (4 spins and 28 couplings per cell, supercells of some thousands of spins): 58 s on 16 vCPUs (AMD EPYC).", "Together these used 49 vCPU-minutes."]}}